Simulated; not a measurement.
{"formula": "C16H13N3O4", "space_group": "P-1", "property": "refractive index and optical absorption", "method": {"name": "r²SCAN+rVV10 by independent particles, moved to HSE06's gap, without excitons, local fields, phonons or spin–orbit coupling", "program": "dft", "known_error": "In our tests on three crystals of molecules or rare-gas atoms the refractive index was 6 to 9% too high, partly because their relaxed cells are denser than the measured ones."}, "notes": ["Local fields, which are strong in a molecule or a molecular ion, would lower the index most along its bonds, and can halve the birefringence, though they hardly changed a carbonate's.", "The onsets rest on HSE06's gap, which is too narrow in such crystals, and leave out excitons, which lower a real edge and so take back much of that error, or reverse it. In our two tests, that gap lay 0.3 and 0.4 eV above the measured edge of absorption.", "Coordinates of k are in the reciprocal axes of the conventional cell."], "caution": "The crystal's structure or ground state is in some doubt; see the notes after the results.", "structure": {"cell": {"a": 8.81, "b": 8.921, "c": 9.414, "alpha": 70.32, "beta": 75.85, "gamma": 75.57}, "sites": [["C", "2i", 0.0142, 0.2788, 0.4357], ["C", "2i", 0.0164, 0.0566, 0.7271], ["C", "2i", 0.076, 0.6547, 0.0539], ["C", "2i", 0.1015, 0.6959, 0.4404], ["C", "2i", 0.1029, 0.8074, 0.2946], ["C", "2i", 0.1329, 0.0352, 0.6023], ["C", "2i", 0.1337, 0.1421, 0.4559], ["C", "2i", 0.2087, 0.6343, 0.1186], ["C", "2i", 0.2304, 0.7763, 0.1607], ["C", "2i", 0.3118, 0.4884, 0.1463], ["C", "2i", 0.3267, 0.3197, 0.6701], ["C", "2i", 0.3596, 0.4522, 0.7208], ["C", "2i", 0.3944, 0.744, 0.1969], ["C", "2i", 0.3717, 0.1535, 0.7817], ["C", "2i", 0.4602, 0.8805, 0.1918], ["C", "2i", 0.4848, 0.5943, 0.2269], ["H", "2i", 0.011, 0.365, 0.3227], ["H", "2i", 0.0185, 0.9663, 0.8378], ["H", "2i", 0.1933, 0.5881, 0.4567], ["H", "2i", 0.2243, 0.1169, 0.3619], ["H", "2i", 0.2185, 0.8859, 0.0632], ["H", "2i", 0.2087, 0.3479, 0.0769], ["H", "2i", 0.2006, 0.3416, 0.6633], ["H", "2i", 0.2663, 0.4797, 0.8143], ["H", "2i", 0.2949, 0.1455, 0.8941], ["H", "2i", 0.3608, 0.5668, 0.6289], ["H", "2i", 0.3852, 0.2527, 0.1438], ["H", "2i", 0.3578, 0.0555, 0.7445], ["H", "2i", 0.3952, 0.3218, 0.5558], ["O", "2i", 0.2678, 0.8102, 0.7598], ["O", "2i", 0.3556, 0.8668, 0.5155], ["O", "2i", 0.3832, 0.0192, 0.1581], ["O", "2i", 0.441, 0.465, 0.2119], ["N", "2i", 0.0374, 0.321, 0.9989], ["N", "2i", 0.2605, 0.8939, 0.6274], ["N", "2i", 0.3039, 0.3557, 0.116]], "relaxed_in": "r²SCAN+rVV10", "starting_structure": "a measured one from the Crystallography Open Database"}, "values": {"refractive_index_at_long_wavelengths": 1.82, "electronic_permittivity": 3.3, "refractive_index_at_589_nm": 1.88, "refractive_index_at_589_nm_by_polarisation": {"at 32° from a": 1.71, "nearly perpendicular to the ab plane": 1.79, "at 47° from b": 2.11}, "birefringence_at_long_wavelengths": 0.325, "birefringence_at_589_nm": 0.399, "abbe_number": null, "onset_of_direct_absorption_at_1_per_μm_eV": 2.69, "onset_above_band_gap_eV": 0.08, "onset_of_direct_absorption_at_10_per_μm_eV": 4.17, "direct_absorption_at_589_nm_per_μm": 0, "efficiency_of_an_ideal_solar_cell_0.5_μm_thick_by_direct_absorption_percent": 5.6}, "ground_state": {"method": "r²SCAN+rVV10", "program": "dft", "energy_above_hull_meV_per_atom": 327, "magnetic_order": "none"}, "notes_on_the_results": {"notes": ["Every transition is moved up by 0.88 eV, which makes the least direct gap 2.65 eV, as in HSE06. The band gap in HSE06 is 2.61 eV, and without phonons nothing is absorbed between the two.", "The transition across r²SCAN+rVV10's least direct gap, at the zone-boundary point k = (0, 0.5, 0), is forbidden or nearly so: its Kane energy 2|p|²/m is under 0.01 eV. The first transition at that point whose mean Kane energy is 1 eV or more lies 1.91 eV higher.", "Some polarisation reaches 1 per μm at 2.66 eV, and each has done so by 3.45 eV. But they don't all reach it at once until 3.88 eV.", "Up to 10 eV, the mean ε₂, smoothed by 0.1 eV, has 7 peaks, of which the lowest in energy and the most prominent are 0.79 at 3.9 eV, 4.6 at 4.8 eV, 3.1 at 6.8 eV and 2.3 at 8.8 eV.", "The mean index rises by 0.0676 from 656 to 486 nm, for an Abbe number of 13.0, which doesn't count, since the crystal absorbs at or near those wavelengths.", "Sunlight (AM1.5G) offers 4.9 mA/cm² above the band gap of 2.61 eV, of which a film 500 nm thick on a mirror, with no reflection at its front, absorbs 2.6. With only the radiative loss of a perfect absorber with that gap, a film's efficiency would be 5.6%.", "The remaining notes are on the crystal's structure and ground state.", "Its volume ends 7% smaller than in the measured structure from which it began. The calculation leaves out thermal and zero-point expansion.", "In our tests on crystals of molecules, so narrow a gap in r²SCAN+rVV10 was typically 25 to 40% narrower than HSE06's, which may itself be too narrow."]}, "run_times": {"this_property": ["HSE06 single point with band energies (72 atoms, 18 k-points, bands at 8 k-points): 86 s on 32 vCPUs (Intel Xeon).", "r²SCAN+rVV10 single point with independent-particle optics (72 atoms, 36 k-points, 282 bands, k·p interpolation between the k-points): 48 s on 16 vCPUs (AMD EPYC).", "r²SCAN+rVV10 single point with independent-particle optics (72 atoms, 36 k-points, 1 k-point for the optics, 92 empty bands): 1.8 min on 16 vCPUs (Intel Xeon).", "Together these used 87 vCPU-minutes."]}}